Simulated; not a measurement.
{"formula": "Sc8SiTe4Se3", "space_group": "R-3m", "property": "band gap", "method": {"name": "HSE06, without phonons or spin–orbit coupling", "program": "dft", "known_error": "In our tests HSE06 closed several narrow gaps, of up to 0.3 eV, and an optical one of 0.75 eV. A zero can also be false where the real crystal has a lower symmetry."}, "notes": ["The calculation keeps the crystal's symmetry, so it could miss a gap that needs orbitals or charges to order, or atoms to pair."], "structure": {"cell": {"a": 7.976, "c": 19.952}, "sites": [["Sc", "6c", 0, 0, 0.2614], ["Sc", "18h", 0.1603, 0.8397, 0.071], ["Si", "3a", 0, 0, 0], ["Te", "3b", 0, 0, 0.5], ["Te", "9d", 0.5, 0, 0.5], ["Se", "9e", 0.5, 0, 0]], "relaxed_in": "r²SCAN", "starting_structure": "a calculated one from the Alexandria database"}, "values": {"band_gap_eV": 0.0, "band_gap_with_spin_orbit_eV": null}, "ground_state": {"method": "r²SCAN", "program": "dft", "energy_above_hull_meV_per_atom": 21, "band_gap_eV": 0.0, "band_gap_with_spin_orbit_eV": 0.0, "magnetic_order": "none"}, "notes_on_the_results": {"notes": ["HSE06 with spin–orbit coupling wasn't run, since so plain a metal would have no gap with it either."]}, "run_times": {"this_property": ["HSE06 single point with band energies (16 atoms, 50 k-points, bands at 8 k-points): 57 s on 16 vCPUs (AMD EPYC)."]}}